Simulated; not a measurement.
{"material": "amorphous Zr₀.₈Hf₀.₂O₂ on GaN", "family": "amorphous insulators on GaN and silicon carbide", "design": {"channel": "GaN", "host": "Zr", "guest": "Hf", "share": 0.2, "nitrogen": 0}, "what": "one periodic stack of amorphous Zr₀.₈Hf₀.₂O₂ and GaN(0001), with two interfaces", "formula": "Ga120Hf7Zr28H18N120O79", "method": "Quenched from the melt with the learned potential PET-MAD, and partly relaxed in r²SCAN with the channel's inner planes held. The barriers use this stack's line-up, HSE06 edges for the channel, and dielectric-dependent PBE0 edges for the vibrating glass. The channel is two mirrored halves, whose backs are capped with hydrogen and face each other across a gap.", "check_against_measurements": {"summary": "Barriers for holes were compared with 18 photoemission values from three groups, mostly of simple oxides on GaN. A change of insulator within one group's values was 0.63 eV off, against 1.03 eV for predicting no change, but among the metal oxides alone it was hardly better than predicting no change. Barriers for electrons failed the same check (1.6 eV off, no better than no change), and oxynitrides, the interface's own dipole and the other properties are unchecked.", "properties": {"barrier for holes": {"bar": "missed, with an error in a change of 0.63 eV, where 0.5 was allowed and predicting no change gives 1.03", "least_change_taken_as_resolved": "0.65 eV"}}, "failed": {"barrier for electrons": "an error in a change of 1.63 eV, against a bar of 0.50 and 1.60 for predicting no change"}}, "caveats": ["The hybrid's gaps of these glasses can miss those of real films by about 2 eV either way. Silica's is 9.9 eV against a measured 8.9 (Afanas'ev and Stesmans, 2000), and MgO's barriers on GaN are 2.3 eV for holes and 0.1 for electrons, against a measured 1.2 and 2.8 (Supardan and colleagues, 2019)."], "caution": "Some of these results are doubtful; see the notes after them.", "against_photoemission": "This very pair wasn't compared. In the check's ZrO₂ on GaN, the insulator's conduction edge over the channel's valence edge is 0.32 eV below one group's measured value, and the barrier for holes is 0.75 eV above one group's measured value. This design may miss by another amount.", "quench_ps": 13.8, "barriers_ev": {"electrons": 1.404, "holes": 0.966}, "r2scan_gap_at_one_k_point_ev": 2.276, "largest_force_left_ev_angstrom": 0.038, "structure_from_learned_potential": {"lattice_angstrom": [[9.567, 5.524, 0.0], [-9.567, 5.524, 0.0], [0.0, 0.0, 44.504]], "sites_fractional": [["Ga", 0.9999, 0.4973, 0.6303], ["Ga", 0.165, 0.8288, 0.6297], ["Ga", 0.9952, 0.994, 0.6297], ["Ga", 0.1691, 0.3324, 0.6314], ["Ga", 0.3319, 0.6656, 0.6316], ["Ga", 0.3341, 0.1634, 0.6291], ["Ga", 0.4982, 0.4953, 0.6324], ["Ga", 0.663, 0.8292, 0.631], ["Ga", 0.4994, 0.9953, 0.6301], ["Ga", 0.6646, 0.3299, 0.6278], ["Ga", 0.8299, 0.6632, 0.6312], ["Ga", 0.8308, 0.1662, 0.627], ["N", 0.1657, 0.6628, 0.616], ["N", 0.3328, 0.9946, 0.6156], ["N", 0.1634, 0.1637, 0.6167], ["N", 0.3339, 0.4991, 0.6176], ["N", 0.4982, 0.8285, 0.616], ["N", 0.4982, 0.3321, 0.6154], ["N", 0.663, 0.6625, 0.6167], ["N", 0.8297, 0.9966, 0.6163], ["N", 0.6625, 0.1629, 0.6144], ["N", 0.8341, 0.4989, 0.6164], ["N", 0.9969, 0.8279, 0.6158], ["N", 0.0031, 0.3325, 0.6158], ["Ga", 0.167, 0.6663, 0.5722], ["Ga", 0.3335, 0.9991, 0.5719], ["Ga", 0.1661, 0.1666, 0.5723], ["Ga", 0.3339, 0.5002, 0.5729], ["Ga", 0.4998, 0.8325, 0.5722], ["Ga", 0.4995, 0.3338, 0.5718], ["Ga", 0.6658, 0.6658, 0.5726], ["Ga", 0.8326, 0.9987, 0.572], ["Ga", 0.6654, 0.1659, 0.5712], ["Ga", 0.8341, 0.5006, 0.5721], ["Ga", 0.9995, 0.8323, 0.5721], ["Ga", 0.0015, 0.334, 0.5719], ["N", 0.0, 0.5, 0.5577], ["N", 0.1667, 0.8333, 0.5577], ["N", 0.0, 0.0, 0.5577], ["N", 0.1667, 0.3333, 0.5577], ["N", 0.3333, 0.6667, 0.5577], ["N", 0.3333, 0.1667, 0.5577], ["N", 0.5, 0.5, 0.5577], ["N", 0.6667, 0.8333, 0.5577], ["N", 0.5, 0.0, 0.5577], ["N", 0.6667, 0.3333, 0.5577], ["N", 0.8333, 0.6667, 0.5577], ["N", 0.8333, 0.1667, 0.5577], ["Ga", 0.0, 0.5, 0.5137], ["Ga", 0.1667, 0.8333, 0.5137], ["Ga", 0.0, 0.0, 0.5137], ["Ga", 0.1667, 0.3333, 0.5137], ["Ga", 0.3333, 0.6667, 0.5137], ["Ga", 0.3333, 0.1667, 0.5137], ["Ga", 0.5, 0.5, 0.5137], ["Ga", 0.6667, 0.8333, 0.5137], ["Ga", 0.5, 0.0, 0.5137], ["Ga", 0.6667, 0.3333, 0.5137], ["Ga", 0.8333, 0.6667, 0.5137], ["Ga", 0.8333, 0.1667, 0.5137], ["N", 0.1667, 0.6667, 0.4994], ["N", 0.3333, 1.0, 0.4994], ["N", 0.1667, 0.1667, 0.4994], ["N", 0.3333, 0.5, 0.4994], ["N", 0.5, 0.8333, 0.4994], ["N", 0.5, 0.3333, 0.4994], ["N", 0.6667, 0.6667, 0.4994], ["N", 0.8333, 1.0, 0.4994], ["N", 0.6667, 0.1667, 0.4994], ["N", 0.8333, 0.5, 0.4994], ["N", 0.0, 0.8333, 0.4994], ["N", 1.0, 0.3333, 0.4994], ["Ga", 0.1667, 0.6667, 0.4554], ["Ga", 0.3333, 1.0, 0.4554], ["Ga", 0.1667, 0.1667, 0.4554], ["Ga", 0.3333, 0.5, 0.4554], ["Ga", 0.5, 0.8333, 0.4554], ["Ga", 0.5, 0.3333, 0.4554], ["Ga", 0.6667, 0.6667, 0.4554], ["Ga", 0.8333, 1.0, 0.4554], ["Ga", 0.6667, 0.1667, 0.4554], ["Ga", 0.8333, 0.5, 0.4554], ["Ga", 0.0, 0.8333, 0.4554], ["Ga", 1.0, 0.3333, 0.4554], ["N", 0.0, 0.5, 0.441], ["N", 0.1667, 0.8333, 0.441], ["N", 0.0, 0.0, 0.441], ["N", 0.1667, 0.3333, 0.441], ["N", 0.3333, 0.6667, 0.441], ["N", 0.3333, 0.1667, 0.441], ["N", 0.5, 0.5, 0.441], ["N", 0.6667, 0.8333, 0.441], ["N", 0.5, 0.0, 0.441], ["N", 0.6667, 0.3333, 0.441], ["N", 0.8333, 0.6667, 0.441], ["N", 0.8333, 0.1667, 0.441], ["Ga", 0.0, 0.5, 0.397], ["Ga", 0.1667, 0.8333, 0.397], ["Ga", 0.0, 0.0, 0.397], ["Ga", 0.1667, 0.3333, 0.397], ["Ga", 0.3333, 0.6667, 0.397], ["Ga", 0.3333, 0.1667, 0.397], ["Ga", 0.5, 0.5, 0.397], ["Ga", 0.6667, 0.8333, 0.397], ["Ga", 0.5, 0.0, 0.397], ["Ga", 0.6667, 0.3333, 0.397], ["Ga", 0.8333, 0.6667, 0.397], ["Ga", 0.8333, 0.1667, 0.397], ["N", 0.1667, 0.6667, 0.3826], ["N", 0.3333, 1.0, 0.3826], ["N", 0.1667, 0.1667, 0.3826], ["N", 0.3333, 0.5, 0.3826], ["N", 0.5, 0.8333, 0.3826], ["N", 0.5, 0.3333, 0.3826], ["N", 0.6667, 0.6667, 0.3826], ["N", 0.8333, 1.0, 0.3826], ["N", 0.6667, 0.1667, 0.3826], ["N", 0.8333, 0.5, 0.3826], ["N", 0.0, 0.8333, 0.3826], ["N", 1.0, 0.3333, 0.3826], ["H", 0.3333, 1.0, 0.3597], ["H", 0.1667, 0.1667, 0.3597], ["H", 0.3333, 0.5, 0.3597], ["H", 0.5, 0.8333, 0.3597], ["H", 0.6667, 0.6667, 0.3597], ["H", 0.6667, 0.1667, 0.3597], ["H", 0.8333, 0.5, 0.3597], ["H", 0.0, 0.8333, 0.3597], ["H", 1.0, 0.3333, 0.3597], ["Ga", 0.0033, 0.5034, 0.9997], ["Ga", 0.1705, 0.8366, 0.0008], ["Ga", 0.0023, 0.0018, 0.9994], ["Ga", 0.1662, 0.3324, 0.0004], ["Ga", 0.3356, 0.668, 0.9992], ["Ga", 0.3378, 0.171, 0.0004], ["Ga", 0.5037, 0.5012, 0.0004], ["Ga", 0.6657, 0.8339, 0.0001], ["Ga", 0.5013, 0.0016, 0.9991], ["Ga", 0.67, 0.3353, 0.0003], ["Ga", 0.8364, 0.6691, 0.0006], ["Ga", 0.8342, 0.1662, 0.9997], ["N", 0.1697, 0.6688, 0.014], ["N", 0.3365, 0.0033, 0.0144], ["N", 0.1687, 0.1674, 0.0145], ["N", 0.3355, 0.501, 0.014], ["N", 0.4998, 0.834, 0.0144], ["N", 0.5039, 0.336, 0.0147], ["N", 0.6676, 0.6685, 0.0148], ["N", 0.8346, 0.0002, 0.0137], ["N", 0.6686, 0.1671, 0.0141], ["N", 0.8363, 0.5019, 0.0145], ["N", 0.0034, 0.8367, 0.0144], ["N", 0.9997, 0.3343, 0.014], ["Ga", 0.1672, 0.6668, 0.0581], ["Ga", 0.3342, 0.0005, 0.0582], ["Ga", 0.167, 0.1666, 0.0582], ["Ga", 0.3339, 0.5004, 0.058], ["Ga", 0.4999, 0.8334, 0.0581], ["Ga", 0.5006, 0.3338, 0.0584], ["Ga", 0.6667, 0.6669, 0.0583], ["Ga", 0.8336, 1.0, 0.058], ["Ga", 0.6668, 0.1664, 0.058], ["Ga", 0.8338, 0.5003, 0.0582], ["Ga", 0.0005, 0.834, 0.0582], ["Ga", 0.9998, 0.3335, 0.0581], ["N", 0.0, 0.5, 0.0727], ["N", 0.1667, 0.8333, 0.0727], ["N", 0.0, 0.0, 0.0727], ["N", 0.1667, 0.3333, 0.0727], ["N", 0.3333, 0.6667, 0.0727], ["N", 0.3333, 0.1667, 0.0727], ["N", 0.5, 0.5, 0.0727], ["N", 0.6667, 0.8333, 0.0727], ["N", 0.5, 0.0, 0.0727], ["N", 0.6667, 0.3333, 0.0727], ["N", 0.8333, 0.6667, 0.0727], ["N", 0.8333, 0.1667, 0.0727], ["Ga", 0.0, 0.5, 0.1167], ["Ga", 0.1667, 0.8333, 0.1167], ["Ga", 0.0, 0.0, 0.1167], ["Ga", 0.1667, 0.3333, 0.1167], ["Ga", 0.3333, 0.6667, 0.1167], ["Ga", 0.3333, 0.1667, 0.1167], ["Ga", 0.5, 0.5, 0.1167], ["Ga", 0.6667, 0.8333, 0.1167], ["Ga", 0.5, 0.0, 0.1167], ["Ga", 0.6667, 0.3333, 0.1167], ["Ga", 0.8333, 0.6667, 0.1167], ["Ga", 0.8333, 0.1667, 0.1167], ["N", 0.1667, 0.6667, 0.1311], ["N", 0.3333, 1.0, 0.1311], ["N", 0.1667, 0.1667, 0.1311], ["N", 0.3333, 0.5, 0.1311], ["N", 0.5, 0.8333, 0.1311], ["N", 0.5, 0.3333, 0.1311], ["N", 0.6667, 0.6667, 0.1311], ["N", 0.8333, 1.0, 0.1311], ["N", 0.6667, 0.1667, 0.1311], ["N", 0.8333, 0.5, 0.1311], ["N", 0.0, 0.8333, 0.1311], ["N", 1.0, 0.3333, 0.1311], ["Ga", 0.1667, 0.6667, 0.1751], ["Ga", 0.3333, 1.0, 0.1751], ["Ga", 0.1667, 0.1667, 0.1751], ["Ga", 0.3333, 0.5, 0.1751], ["Ga", 0.5, 0.8333, 0.1751], ["Ga", 0.5, 0.3333, 0.1751], ["Ga", 0.6667, 0.6667, 0.1751], ["Ga", 0.8333, 1.0, 0.1751], ["Ga", 0.6667, 0.1667, 0.1751], ["Ga", 0.8333, 0.5, 0.1751], ["Ga", 0.0, 0.8333, 0.1751], ["Ga", 1.0, 0.3333, 0.1751], ["N", 0.0, 0.5, 0.1895], ["N", 0.1667, 0.8333, 0.1895], ["N", 0.0, 0.0, 0.1895], ["N", 0.1667, 0.3333, 0.1895], ["N", 0.3333, 0.6667, 0.1895], ["N", 0.3333, 0.1667, 0.1895], ["N", 0.5, 0.5, 0.1895], ["N", 0.6667, 0.8333, 0.1895], ["N", 0.5, 0.0, 0.1895], ["N", 0.6667, 0.3333, 0.1895], ["N", 0.8333, 0.6667, 0.1895], ["N", 0.8333, 0.1667, 0.1895], ["Ga", 0.0, 0.5, 0.2334], ["Ga", 0.1667, 0.8333, 0.2334], ["Ga", 0.0, 0.0, 0.2334], ["Ga", 0.1667, 0.3333, 0.2334], ["Ga", 0.3333, 0.6667, 0.2334], ["Ga", 0.3333, 0.1667, 0.2334], ["Ga", 0.5, 0.5, 0.2334], ["Ga", 0.6667, 0.8333, 0.2334], ["Ga", 0.5, 0.0, 0.2334], ["Ga", 0.6667, 0.3333, 0.2334], ["Ga", 0.8333, 0.6667, 0.2334], ["Ga", 0.8333, 0.1667, 0.2334], ["N", 0.1667, 0.6667, 0.2478], ["N", 0.3333, 1.0, 0.2478], ["N", 0.1667, 0.1667, 0.2478], ["N", 0.3333, 0.5, 0.2478], ["N", 0.5, 0.8333, 0.2478], ["N", 0.5, 0.3333, 0.2478], ["N", 0.6667, 0.6667, 0.2478], ["N", 0.8333, 1.0, 0.2478], ["N", 0.6667, 0.1667, 0.2478], ["N", 0.8333, 0.5, 0.2478], ["N", 0.0, 0.8333, 0.2478], ["N", 1.0, 0.3333, 0.2478], ["H", 0.3333, 1.0, 0.2707], ["H", 0.1667, 0.1667, 0.2707], ["H", 0.3333, 0.5, 0.2707], ["H", 0.5, 0.8333, 0.2707], ["H", 0.6667, 0.6667, 0.2707], ["H", 0.6667, 0.1667, 0.2707], ["H", 0.8333, 0.5, 0.2707], ["H", 0.0, 0.8333, 0.2707], ["H", 1.0, 0.3333, 0.2707], ["O", 0.6639, 0.5174, 0.9086], ["Zr", 0.6875, 0.993, 0.8547], ["Zr", 0.5952, 0.7015, 0.7595], ["O", 0.175, 0.8456, 0.9587], ["Zr", 0.7321, 0.0655, 0.7638], ["O", 0.4327, 0.4672, 0.8451], ["O", 0.83, 0.6796, 0.8569], ["O", 0.7415, 0.6785, 0.7868], ["O", 0.3182, 0.7713, 0.7273], ["O", 0.3246, 0.7882, 0.9069], ["O", 0.5072, 0.6701, 0.9098], ["O", 0.751, 0.0079, 0.8064], ["O", 0.8432, 0.2759, 0.7835], ["O", 0.6526, 0.3949, 0.8471], ["O", 0.7956, 0.65, 0.6729], ["O", 0.9474, 0.2574, 0.9047], ["Zr", 0.5077, 0.8575, 0.9298], ["O", 0.976, 0.5193, 0.9015], ["Zr", 0.3232, 0.4795, 0.9356], ["O", 0.9096, 0.4459, 0.8462], ["Zr", 0.0459, 0.389, 0.8667], ["O", 0.8317, 0.2014, 0.6677], ["O", 0.4617, 0.3908, 0.7886], ["Zr", 0.8986, 0.064, 0.9244], ["Zr", 0.6677, 0.1699, 0.6963], ["O", 0.6919, 0.4035, 0.7925], ["O", 0.3351, 0.6616, 0.9569], ["Zr", 0.3261, 0.3971, 0.7128], ["Hf", 0.3999, 0.5981, 0.8699], ["O", 0.1732, 0.3406, 0.9594], ["O", 0.9834, 0.913, 0.7296], ["Hf", 0.287, 0.4153, 0.7993], ["O", 0.5134, 0.7903, 0.8476], ["O", 0.0784, 0.3526, 0.8074], ["Zr", 0.9693, 0.136, 0.8175], ["O", 0.7041, 0.8755, 0.7325], ["Zr", 0.9324, 0.7294, 0.7628], ["O", 0.9837, 0.5993, 0.7825], ["Zr", 0.5214, 0.3085, 0.9263], ["O", 0.5755, 0.1206, 0.7748], ["Zr", 0.1201, 0.0981, 0.7579], ["O", 0.4779, 0.6175, 0.7984], ["O", 0.017, 0.0214, 0.9575], ["O", 0.0043, 0.5121, 0.9577], ["Zr", 0.2523, 0.0266, 0.814], ["O", 0.0823, 0.0798, 0.9026], ["Zr", 0.7999, 0.5028, 0.8777], ["O", 0.6707, 0.3203, 0.7255], ["Zr", 0.1848, 0.0148, 0.9331], ["O", 0.5298, 0.9925, 0.6711], ["O", 0.601, 0.1009, 0.8416], ["Zr", 0.5408, 0.2862, 0.7636], ["O", 0.0803, 0.4709, 0.7279], ["O", 0.3126, 0.877, 0.8], ["O", 0.0031, 0.6808, 0.7251], ["O", 0.8422, 0.1693, 0.9571], ["Hf", 0.3786, 0.7358, 0.8089], ["O", 0.6532, 0.8264, 0.9581], ["O", 0.5014, 0.9854, 0.9584], ["O", 0.8681, 0.2072, 0.8461], ["Zr", 0.6144, 0.5139, 0.8172], ["Zr", 0.9553, 0.8709, 0.8742], ["O", 0.0788, 0.8233, 0.9056], ["Hf", 0.689, 0.681, 0.9341], ["O", 0.5077, 0.499, 0.9576], ["O", 0.354, 0.1253, 0.904], ["O", 0.2707, 0.9742, 0.7263], ["O", 0.3798, 0.1872, 0.8384], ["Zr", 0.6504, 0.4696, 0.6982], ["O", 0.2508, 0.5826, 0.8416], ["Zr", 0.8181, 0.8214, 0.7001], ["O", 0.153, 0.8187, 0.6714], ["Zr", 0.4936, 0.8129, 0.7013], ["O", 0.1344, 0.2688, 0.8556], ["O", 0.1732, 0.1754, 0.8025], ["O", 0.9781, 0.9595, 0.671], ["O", 0.8281, 0.8541, 0.9101], ["O", 0.323, 0.1413, 0.6693], ["Hf", 0.1435, 0.671, 0.7014], ["O", 0.6855, 0.9885, 0.9024], ["O", 0.6743, 0.3291, 0.9588], ["O", 0.4561, 0.6169, 0.7248], ["Hf", 0.0324, 0.4565, 0.7737], ["O", 0.0696, 0.9111, 0.784], ["Zr", 0.1393, 0.6943, 0.9262], ["O", 0.6586, 0.8225, 0.6734], ["O", 0.2423, 0.5773, 0.7825], ["O", 0.9487, 0.1016, 0.7694], ["O", 0.331, 0.6862, 0.6733], ["O", 0.1785, 0.178, 0.7153], ["Zr", 0.8517, 0.3406, 0.9333], ["O", 0.8266, 0.6786, 0.9602], ["O", 0.5616, 0.0053, 0.7262], ["O", 0.134, 0.9898, 0.851], ["Zr", 0.9985, 0.3249, 0.6953], ["O", 0.2421, 0.3537, 0.7558], ["O", 0.518, 0.8453, 0.7731], ["Zr", 0.2725, 0.2093, 0.8716], ["O", 0.3499, 0.1758, 0.9587], ["O", 0.6616, 0.3267, 0.6694], ["Hf", 0.3917, 0.9483, 0.7565], ["O", 0.4893, 0.4683, 0.6744], ["O", 0.6962, 0.3073, 0.9036], ["Zr", 0.7405, 0.283, 0.8234], ["O", 0.3428, 0.1148, 0.7718], ["O", 0.0156, 0.4965, 0.6726], ["O", 0.3772, 0.3651, 0.9053], ["O", 0.4787, 0.3712, 0.7275], ["O", 0.7311, 0.6459, 0.7293], ["O", 0.8349, 0.192, 0.7234], ["Zr", 0.1724, 0.0037, 0.6936], ["O", 0.173, 0.3481, 0.6747], ["O", 0.876, 0.9791, 0.8525], ["O", 0.2239, 0.496, 0.8974]]}, "structure_after_r2scan": {"lattice_angstrom": [[9.567, 5.524, 0.0], [-9.567, 5.524, 0.0], [0.0, 0.0, 44.504]], "sites_fractional": [["Ga", 0.9996, 0.5002, 0.6304], ["Ga", 0.1644, 0.8311, 0.6299], ["Ga", 0.9949, 0.9962, 0.63], ["Ga", 0.1684, 0.3345, 0.6321], ["Ga", 0.3313, 0.6682, 0.6319], ["Ga", 0.3341, 0.1646, 0.6297], ["Ga", 0.4969, 0.4969, 0.6326], ["Ga", 0.6622, 0.8308, 0.6312], ["Ga", 0.4991, 0.9974, 0.6301], ["Ga", 0.6643, 0.3327, 0.628], ["Ga", 0.8292, 0.6655, 0.6315], ["Ga", 0.8302, 0.1684, 0.6275], ["N", 0.1654, 0.6652, 0.616], ["N", 0.3324, 0.9962, 0.6156], ["N", 0.1638, 0.166, 0.6171], ["N", 0.3329, 0.501, 0.6177], ["N", 0.4981, 0.8306, 0.616], ["N", 0.4973, 0.3337, 0.6155], ["N", 0.6622, 0.6641, 0.6167], ["N", 0.8292, 0.9987, 0.6164], ["N", 0.6626, 0.1656, 0.6145], ["N", 0.8339, 0.5015, 0.6164], ["N", 0.9963, 0.8301, 0.6159], ["N", 0.0029, 0.3348, 0.6161], ["Ga", 0.167, 0.6667, 0.5723], ["Ga", 0.3335, 0.9994, 0.5721], ["Ga", 0.1662, 0.167, 0.5727], ["Ga", 0.3337, 0.5005, 0.5731], ["Ga", 0.4998, 0.8328, 0.5724], ["Ga", 0.4993, 0.3339, 0.572], ["Ga", 0.6657, 0.666, 0.5728], ["Ga", 0.8325, 0.9991, 0.5722], ["Ga", 0.6654, 0.1661, 0.5713], ["Ga", 0.8341, 0.5011, 0.5723], ["Ga", 0.9993, 0.8324, 0.5722], ["Ga", 0.0015, 0.3343, 0.5721], ["N", 0.0, 0.5, 0.5577], ["N", 0.1667, 0.8333, 0.5577], ["N", 0.0, 0.0, 0.5577], ["N", 0.1667, 0.3333, 0.5577], ["N", 0.3333, 0.6667, 0.5577], ["N", 0.3333, 0.1667, 0.5577], ["N", 0.5, 0.5, 0.5577], ["N", 0.6667, 0.8333, 0.5577], ["N", 0.5, 0.0, 0.5577], ["N", 0.6667, 0.3333, 0.5577], ["N", 0.8333, 0.6667, 0.5577], ["N", 0.8333, 0.1667, 0.5577], ["Ga", 0.0, 0.5, 0.5137], ["Ga", 0.1667, 0.8333, 0.5137], ["Ga", 0.0, 0.0, 0.5137], ["Ga", 0.1667, 0.3333, 0.5137], ["Ga", 0.3333, 0.6667, 0.5137], ["Ga", 0.3333, 0.1667, 0.5137], ["Ga", 0.5, 0.5, 0.5137], ["Ga", 0.6667, 0.8333, 0.5137], ["Ga", 0.5, 0.0, 0.5137], ["Ga", 0.6667, 0.3333, 0.5137], ["Ga", 0.8333, 0.6667, 0.5137], ["Ga", 0.8333, 0.1667, 0.5137], ["N", 0.1667, 0.6667, 0.4994], ["N", 0.3333, 1.0, 0.4994], ["N", 0.1667, 0.1667, 0.4994], ["N", 0.3333, 0.5, 0.4994], ["N", 0.5, 0.8333, 0.4994], ["N", 0.5, 0.3333, 0.4994], ["N", 0.6667, 0.6667, 0.4994], ["N", 0.8333, 1.0, 0.4994], ["N", 0.6667, 0.1667, 0.4994], ["N", 0.8333, 0.5, 0.4994], ["N", 0.0, 0.8333, 0.4994], ["N", 1.0, 0.3333, 0.4994], ["Ga", 0.1667, 0.6667, 0.4554], ["Ga", 0.3333, 1.0, 0.4554], ["Ga", 0.1667, 0.1667, 0.4554], ["Ga", 0.3333, 0.5, 0.4554], ["Ga", 0.5, 0.8333, 0.4554], ["Ga", 0.5, 0.3333, 0.4554], ["Ga", 0.6667, 0.6667, 0.4554], ["Ga", 0.8333, 1.0, 0.4554], ["Ga", 0.6667, 0.1667, 0.4554], ["Ga", 0.8333, 0.5, 0.4554], ["Ga", 0.0, 0.8333, 0.4554], ["Ga", 1.0, 0.3333, 0.4554], ["N", 0.0, 0.5, 0.441], ["N", 0.1667, 0.8333, 0.441], ["N", 0.0, 0.0, 0.441], ["N", 0.1667, 0.3333, 0.441], ["N", 0.3333, 0.6667, 0.441], ["N", 0.3333, 0.1667, 0.441], ["N", 0.5, 0.5, 0.441], ["N", 0.6667, 0.8333, 0.441], ["N", 0.5, 0.0, 0.441], ["N", 0.6667, 0.3333, 0.441], ["N", 0.8333, 0.6667, 0.441], ["N", 0.8333, 0.1667, 0.441], ["Ga", 0.0, 0.5, 0.397], ["Ga", 0.1667, 0.8333, 0.397], ["Ga", 0.0, 0.0, 0.397], ["Ga", 0.1667, 0.3333, 0.397], ["Ga", 0.3333, 0.6667, 0.397], ["Ga", 0.3333, 0.1667, 0.397], ["Ga", 0.5, 0.5, 0.397], ["Ga", 0.6667, 0.8333, 0.397], ["Ga", 0.5, 0.0, 0.397], ["Ga", 0.6667, 0.3333, 0.397], ["Ga", 0.8333, 0.6667, 0.397], ["Ga", 0.8333, 0.1667, 0.397], ["N", 0.1667, 0.6667, 0.3826], ["N", 0.3333, 1.0, 0.3826], ["N", 0.1667, 0.1667, 0.3826], ["N", 0.3333, 0.5, 0.3826], ["N", 0.5, 0.8333, 0.3826], ["N", 0.5, 0.3333, 0.3826], ["N", 0.6667, 0.6667, 0.3826], ["N", 0.8333, 1.0, 0.3826], ["N", 0.6667, 0.1667, 0.3826], ["N", 0.8333, 0.5, 0.3826], ["N", 0.0, 0.8333, 0.3826], ["N", 1.0, 0.3333, 0.3826], ["H", 0.3333, 1.0, 0.3597], ["H", 0.1667, 0.1667, 0.3597], ["H", 0.3333, 0.5, 0.3597], ["H", 0.5, 0.8333, 0.3597], ["H", 0.6667, 0.6667, 0.3597], ["H", 0.6667, 0.1667, 0.3597], ["H", 0.8333, 0.5, 0.3597], ["H", 0.0, 0.8333, 0.3597], ["H", 1.0, 0.3333, 0.3597], ["Ga", 0.003, 0.5033, 0.9997], ["Ga", 0.1704, 0.8361, 0.0007], ["Ga", 0.0028, 0.0019, 0.9994], ["Ga", 0.1666, 0.3323, 0.0004], ["Ga", 0.3353, 0.6677, 0.9992], ["Ga", 0.338, 0.1707, 0.0005], ["Ga", 0.5038, 0.5013, 0.0003], ["Ga", 0.6655, 0.8335, 0.0001], ["Ga", 0.5014, 0.001, 0.9994], ["Ga", 0.6698, 0.3347, 0.0003], ["Ga", 0.836, 0.6688, 0.0006], ["Ga", 0.8342, 0.166, 0.9997], ["N", 0.1695, 0.6685, 0.014], ["N", 0.3365, 0.0028, 0.0145], ["N", 0.1691, 0.1674, 0.0146], ["N", 0.3357, 0.501, 0.0141], ["N", 0.4999, 0.8335, 0.0145], ["N", 0.5043, 0.3361, 0.0146], ["N", 0.6676, 0.6684, 0.0148], ["N", 0.8349, 0.0001, 0.0136], ["N", 0.6688, 0.1668, 0.0142], ["N", 0.8363, 0.5017, 0.0145], ["N", 0.0036, 0.8365, 0.0144], ["N", 0.0001, 0.3343, 0.014], ["Ga", 0.1672, 0.6668, 0.0581], ["Ga", 0.3341, 0.0005, 0.0582], ["Ga", 0.167, 0.1667, 0.0582], ["Ga", 0.3339, 0.5005, 0.058], ["Ga", 0.4997, 0.8332, 0.0581], ["Ga", 0.5007, 0.3339, 0.0584], ["Ga", 0.6666, 0.6669, 0.0583], ["Ga", 0.8336, 1.0, 0.0579], ["Ga", 0.6668, 0.1664, 0.058], ["Ga", 0.8338, 0.5002, 0.0582], ["Ga", 0.0005, 0.834, 0.0581], ["Ga", 0.9999, 0.3335, 0.058], ["N", 0.0, 0.5, 0.0727], ["N", 0.1667, 0.8333, 0.0727], ["N", 0.0, 0.0, 0.0727], ["N", 0.1667, 0.3333, 0.0727], ["N", 0.3333, 0.6667, 0.0727], ["N", 0.3333, 0.1667, 0.0727], ["N", 0.5, 0.5, 0.0727], ["N", 0.6667, 0.8333, 0.0727], ["N", 0.5, 0.0, 0.0727], ["N", 0.6667, 0.3333, 0.0727], ["N", 0.8333, 0.6667, 0.0727], ["N", 0.8333, 0.1667, 0.0727], ["Ga", 0.0, 0.5, 0.1167], ["Ga", 0.1667, 0.8333, 0.1167], ["Ga", 0.0, 0.0, 0.1167], ["Ga", 0.1667, 0.3333, 0.1167], ["Ga", 0.3333, 0.6667, 0.1167], ["Ga", 0.3333, 0.1667, 0.1167], ["Ga", 0.5, 0.5, 0.1167], ["Ga", 0.6667, 0.8333, 0.1167], ["Ga", 0.5, 0.0, 0.1167], ["Ga", 0.6667, 0.3333, 0.1167], ["Ga", 0.8333, 0.6667, 0.1167], ["Ga", 0.8333, 0.1667, 0.1167], ["N", 0.1667, 0.6667, 0.1311], ["N", 0.3333, 1.0, 0.1311], ["N", 0.1667, 0.1667, 0.1311], ["N", 0.3333, 0.5, 0.1311], ["N", 0.5, 0.8333, 0.1311], ["N", 0.5, 0.3333, 0.1311], ["N", 0.6667, 0.6667, 0.1311], ["N", 0.8333, 1.0, 0.1311], ["N", 0.6667, 0.1667, 0.1311], ["N", 0.8333, 0.5, 0.1311], ["N", 0.0, 0.8333, 0.1311], ["N", 1.0, 0.3333, 0.1311], ["Ga", 0.1667, 0.6667, 0.1751], ["Ga", 0.3333, 1.0, 0.1751], ["Ga", 0.1667, 0.1667, 0.1751], ["Ga", 0.3333, 0.5, 0.1751], ["Ga", 0.5, 0.8333, 0.1751], ["Ga", 0.5, 0.3333, 0.1751], ["Ga", 0.6667, 0.6667, 0.1751], ["Ga", 0.8333, 1.0, 0.1751], ["Ga", 0.6667, 0.1667, 0.1751], ["Ga", 0.8333, 0.5, 0.1751], ["Ga", 0.0, 0.8333, 0.1751], ["Ga", 1.0, 0.3333, 0.1751], ["N", 0.0, 0.5, 0.1895], ["N", 0.1667, 0.8333, 0.1895], ["N", 0.0, 0.0, 0.1895], ["N", 0.1667, 0.3333, 0.1895], ["N", 0.3333, 0.6667, 0.1895], ["N", 0.3333, 0.1667, 0.1895], ["N", 0.5, 0.5, 0.1895], ["N", 0.6667, 0.8333, 0.1895], ["N", 0.5, 0.0, 0.1895], ["N", 0.6667, 0.3333, 0.1895], ["N", 0.8333, 0.6667, 0.1895], ["N", 0.8333, 0.1667, 0.1895], ["Ga", 0.0, 0.5, 0.2334], ["Ga", 0.1667, 0.8333, 0.2334], ["Ga", 0.0, 0.0, 0.2334], ["Ga", 0.1667, 0.3333, 0.2334], ["Ga", 0.3333, 0.6667, 0.2334], ["Ga", 0.3333, 0.1667, 0.2334], ["Ga", 0.5, 0.5, 0.2334], ["Ga", 0.6667, 0.8333, 0.2334], ["Ga", 0.5, 0.0, 0.2334], ["Ga", 0.6667, 0.3333, 0.2334], ["Ga", 0.8333, 0.6667, 0.2334], ["Ga", 0.8333, 0.1667, 0.2334], ["N", 0.1667, 0.6667, 0.2478], ["N", 0.3333, 1.0, 0.2478], ["N", 0.1667, 0.1667, 0.2478], ["N", 0.3333, 0.5, 0.2478], ["N", 0.5, 0.8333, 0.2478], ["N", 0.5, 0.3333, 0.2478], ["N", 0.6667, 0.6667, 0.2478], ["N", 0.8333, 1.0, 0.2478], ["N", 0.6667, 0.1667, 0.2478], ["N", 0.8333, 0.5, 0.2478], ["N", 0.0, 0.8333, 0.2478], ["N", 1.0, 0.3333, 0.2478], ["H", 0.3333, 1.0, 0.2707], ["H", 0.1667, 0.1667, 0.2707], ["H", 0.3333, 0.5, 0.2707], ["H", 0.5, 0.8333, 0.2707], ["H", 0.6667, 0.6667, 0.2707], ["H", 0.6667, 0.1667, 0.2707], ["H", 0.8333, 0.5, 0.2707], ["H", 0.0, 0.8333, 0.2707], ["H", 1.0, 0.3333, 0.2707], ["O", 0.6644, 0.5179, 0.9088], ["Zr", 0.6892, 0.9971, 0.8548], ["Zr", 0.5951, 0.7084, 0.7595], ["O", 0.1759, 0.8446, 0.9587], ["Zr", 0.732, 0.0714, 0.7637], ["O", 0.4366, 0.4768, 0.8455], ["O", 0.8304, 0.6819, 0.8576], ["O", 0.7408, 0.6826, 0.7867], ["O", 0.3182, 0.7775, 0.7272], ["O", 0.3263, 0.7897, 0.9069], ["O", 0.5073, 0.6714, 0.9101], ["O", 0.7503, 0.0122, 0.8061], ["O", 0.845, 0.281, 0.784], ["O", 0.6539, 0.3988, 0.847], ["O", 0.7947, 0.6548, 0.6729], ["O", 0.9491, 0.2576, 0.9048], ["Zr", 0.5094, 0.8592, 0.9297], ["O", 0.976, 0.5187, 0.9015], ["Zr", 0.3237, 0.4802, 0.9355], ["O", 0.9102, 0.4481, 0.8461], ["Zr", 0.0486, 0.392, 0.8661], ["O", 0.831, 0.2048, 0.6679], ["O", 0.4584, 0.3903, 0.7899], ["Zr", 0.9025, 0.0669, 0.9246], ["Zr", 0.6653, 0.1754, 0.6962], ["O", 0.6919, 0.4081, 0.7924], ["O", 0.3334, 0.6608, 0.957], ["Zr", 0.3246, 0.4042, 0.7138], ["Hf", 0.4005, 0.6051, 0.8701], ["O", 0.1756, 0.3401, 0.9594], ["O", 0.9806, 0.9185, 0.7296], ["Hf", 0.2869, 0.4186, 0.8001], ["O", 0.5132, 0.7948, 0.8474], ["O", 0.0783, 0.3573, 0.8085], ["Zr", 0.9677, 0.1395, 0.8171], ["O", 0.7031, 0.8835, 0.7323], ["Zr", 0.932, 0.734, 0.7629], ["O", 0.9841, 0.6037, 0.7822], ["Zr", 0.5231, 0.3095, 0.9262], ["O", 0.5769, 0.1269, 0.7748], ["Zr", 0.1195, 0.1008, 0.758], ["O", 0.4767, 0.6209, 0.7978], ["O", 0.0196, 0.0216, 0.9576], ["O", 0.0034, 0.5108, 0.9578], ["Zr", 0.2527, 0.0314, 0.8142], ["O", 0.0853, 0.0807, 0.9027], ["Zr", 0.8008, 0.5042, 0.8777], ["O", 0.6651, 0.3243, 0.7252], ["Zr", 0.1871, 0.0149, 0.9333], ["O", 0.5299, 0.9975, 0.6709], ["O", 0.6015, 0.1042, 0.8419], ["Zr", 0.5399, 0.2915, 0.7639], ["O", 0.0826, 0.4782, 0.7281], ["O", 0.3137, 0.8823, 0.8001], ["O", 0.9953, 0.681, 0.7246], ["O", 0.8431, 0.1691, 0.9573], ["Hf", 0.3789, 0.7408, 0.809], ["O", 0.6531, 0.8263, 0.9582], ["O", 0.502, 0.9847, 0.9587], ["O", 0.8672, 0.2085, 0.8464], ["Zr", 0.6145, 0.5179, 0.8174], ["Zr", 0.9567, 0.8734, 0.8742], ["O", 0.079, 0.8229, 0.9057], ["Hf", 0.6902, 0.6827, 0.9338], ["O", 0.5081, 0.501, 0.9577], ["O", 0.3567, 0.1267, 0.9043], ["O", 0.2529, 0.9644, 0.7278], ["O", 0.3792, 0.1923, 0.8386], ["Zr", 0.6488, 0.4754, 0.6984], ["O", 0.2502, 0.5857, 0.8419], ["Zr", 0.8161, 0.8267, 0.7002], ["O", 0.1509, 0.8225, 0.6715], ["Zr", 0.4922, 0.8187, 0.7014], ["O", 0.1376, 0.2724, 0.8557], ["O", 0.1713, 0.1765, 0.8027], ["O", 0.9783, 0.9655, 0.6713], ["O", 0.8306, 0.8568, 0.9103], ["O", 0.3263, 0.1398, 0.6698], ["Hf", 0.1415, 0.6776, 0.702], ["O", 0.6859, 0.9897, 0.9023], ["O", 0.6752, 0.3286, 0.9588], ["O", 0.4556, 0.6254, 0.7248], ["Hf", 0.0335, 0.4612, 0.7741], ["O", 0.0698, 0.9148, 0.784], ["Zr", 0.1396, 0.6934, 0.9258], ["O", 0.657, 0.8258, 0.6734], ["O", 0.2404, 0.5822, 0.7834], ["O", 0.9493, 0.109, 0.7689], ["O", 0.3301, 0.692, 0.6732], ["O", 0.1856, 0.1837, 0.7158], ["Zr", 0.8527, 0.3405, 0.9331], ["O", 0.8244, 0.6779, 0.9605], ["O", 0.5585, 0.0118, 0.7261], ["O", 0.1364, 0.9898, 0.8513], ["Zr", 0.9966, 0.3324, 0.6954], ["O", 0.2397, 0.36, 0.7565], ["O", 0.5166, 0.8502, 0.7731], ["Zr", 0.2724, 0.21, 0.8723], ["O", 0.35, 0.175, 0.959], ["O", 0.6625, 0.3335, 0.6693], ["Hf", 0.3904, 0.9531, 0.7567], ["O", 0.4867, 0.4708, 0.6745], ["O", 0.6976, 0.309, 0.9034], ["Zr", 0.7398, 0.2859, 0.8234], ["O", 0.3433, 0.118, 0.7713], ["O", 0.0153, 0.503, 0.6726], ["O", 0.3778, 0.3657, 0.9056], ["O", 0.4811, 0.3864, 0.729], ["O", 0.7281, 0.6527, 0.7291], ["O", 0.8325, 0.2025, 0.7236], ["Zr", 0.1702, 0.007, 0.694], ["O", 0.1703, 0.3511, 0.6752], ["O", 0.8775, 0.9807, 0.8519], ["O", 0.2241, 0.499, 0.8977]]}, "definitions": "The barrier for holes is the channel's valence edge less the insulator's, and that for electrons is the insulator's conduction edge less the channel's. By our own rule, the glass's valence edge passes over one filled level for every 20 anions, which in oxides usually puts it 0.2 to 0.7 eV under the highest, and with nitrogen can put it further. Its conduction edge passes over up to as many empty levels that are spread over fewer than ten atoms.", "notes_on_the_results": {"known_limit": "Against 12 measured cases on GaN and SiC, ten of this method's conduction edges were within about 0.8 eV, as often high as low. MgO's was about 3 eV too low, and that of an oxide of Al and Ti 1.5 eV too high. So a change in the barrier for electrons between insulators was no better than predicting none. "}, "run_times": ["r²SCAN and HSE06 on the channel's crystal (4 atoms): 11 s on 16 vCPUs (Intel Xeon).", "melt, quench and vibrations of the glass with PET-MAD, 6 runs (105 atoms): 776 to 2,480 s each on 4 vCPUs (AMD EPYC, Intel Xeon).", "r²SCAN relaxation of the glass in the DFT code, 6 runs (105 atoms): 126 to 591 s each on 16 vCPUs (AMD EPYC, Intel Xeon).", "levels of the glass in the DFT code, once with HSE06 and twice with dielectric-dependent PBE0, 6 runs (105 atoms): 230 to 538 s each on 16 vCPUs (AMD EPYC, Intel Xeon).", "melt and quench of the insulator on the channel with PET-MAD, 10 runs (282 atoms): 993 to 2,951 s each on 16 vCPUs (AMD EPYC).", "r²SCAN relaxation of the stack in the DFT code, 10 runs (372 atoms): 330 to 698 s each on 16 vCPUs (AMD EPYC, Intel Xeon)."]}